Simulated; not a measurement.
{"series": "The ions of Ti(NH2)₂₋ₙ(NMe2)ₙ, in the gas", "what_changes": "the number of NH2 ligands that NMe2 replaces, n", "about": "These values are gathered from the members' own records, and the series may have further members that aren't given here. A pair of members is compared in the methods that have both. The methods disagree on it if two put it in opposite orders, each by more than any stated margin, and it's otherwise too close to tell if one is within that margin. Signs are counted likewise. A percentage is null where the mean size is within the margin. Agreement between methods doesn't show that they're right.", "quantities": [{"quantity": "the vertical ionisation energy, in eV", "methods_and_checks": ["Single points in PySCF, in a triple-zeta basis with diffuse functions (quadruple zeta for CCSD(T)), on ωB97X-D3(BJ) structures, with a shared spin–orbit shift and, unless the value is vertical, zero-point energy. A member may never have been made. The check that follows covers only the members that are marked as within it. On 24 measured vertical ionisation energies of transition metals' compounds (d⁰ and d¹⁰ halides and oxides, metallocenes and two carbonyls), ωB97M-V is off by a mean of 0.22 eV (2.3%), which passes the limit of 5% that was set beforehand, as do its trends."], "members": [{"member": "Ti(NH2)2", "ωB97M-V": 6.45, "PBE0-D3(BJ)": 6.48, "r²SCAN-D4": 6.48, "B2GP-PLYP-D3(BJ)": 6.46, "CCSD(T)": 6.5}, {"member": "Ti(NH2)(NMe2)", "note": "Ti(NH2)(NMe2) keeps 1 imaginary mode, of up to 124i cm⁻¹, which pushing the atoms that way didn't remove.", "ωB97M-V": 6.07, "PBE0-D3(BJ)": 6.09, "r²SCAN-D4": 6.1, "B2GP-PLYP-D3(BJ)": 6.03, "CCSD(T)": 6.1}, {"member": "Ti(NMe2)2", "ωB97M-V": 5.8, "PBE0-D3(BJ)": 5.82, "r²SCAN-D4": 5.83, "B2GP-PLYP-D3(BJ)": 5.73, "CCSD(T)": 5.82}], "agreement": {"margin": 0.05, "all methods": {"on_each_member's_sign": {"agree": 3, "disagree": 0}, "on_each_pair's_order": {"agree": 3, "disagree": 0}}, "PBE0-D3(BJ) against ωB97M-V": {"on_each_member's_sign": {"agree": 3, "disagree": 0}, "on_each_pair's_order": {"agree": 3, "disagree": 0}, "mean_difference": 0.0233, "mean_absolute_difference_as_percent_of_the_mean_size": 0.4, "mean_absolute_difference_in_changes_between_members_as_percent_of_their_mean_size": 1.5}, "r²SCAN-D4 against ωB97M-V": {"on_each_member's_sign": {"agree": 3, "disagree": 0}, "on_each_pair's_order": {"agree": 3, "disagree": 0}, "mean_difference": 0.03, "mean_absolute_difference_as_percent_of_the_mean_size": 0.5, "mean_absolute_difference_in_changes_between_members_as_percent_of_their_mean_size": 0.0}, "B2GP-PLYP-D3(BJ) against ωB97M-V": {"on_each_member's_sign": {"agree": 3, "disagree": 0}, "on_each_pair's_order": {"agree": 3, "disagree": 0}, "mean_difference": -0.0333, "mean_absolute_difference_as_percent_of_the_mean_size": 0.7, "mean_absolute_difference_in_changes_between_members_as_percent_of_their_mean_size": 12.3}, "CCSD(T) against ωB97M-V": {"on_each_member's_sign": {"agree": 3, "disagree": 0}, "on_each_pair's_order": {"agree": 3, "disagree": 0}, "mean_difference": 0.0333, "mean_absolute_difference_as_percent_of_the_mean_size": 0.5, "mean_absolute_difference_in_changes_between_members_as_percent_of_their_mean_size": 4.6}}}, {"quantity": "the adiabatic ionisation energy, in eV", "methods_and_checks": ["Single points in PySCF, in a triple-zeta basis with diffuse functions (quadruple zeta for CCSD(T)), on ωB97X-D3(BJ) structures, with a shared spin–orbit shift and, unless the value is vertical, zero-point energy. A member may never have been made. Each ion has the lowest form that any start reached. Other isomers weren't searched for, and may lie lower. The check that follows covers only the members that are marked as within it. On 23 measured adiabatic ionisation energies of transition metals' compounds (small oxides, carbonyls, Cp compounds and three monofluorides), ωB97M-V is off by a mean of 0.22 eV (2.9%), which passes the limit of 5% that was set beforehand, as do its trends."], "members": [{"member": "Ti(NH2)2", "ωB97M-V": 6.32, "PBE0-D3(BJ)": 6.34, "r²SCAN-D4": 6.36, "B2GP-PLYP-D3(BJ)": 6.34, "CCSD(T)": 6.39}, {"member": "Ti(NH2)(NMe2)", "note": "Ti(NH2)(NMe2) keeps 1 imaginary mode, of up to 124i cm⁻¹, which pushing the atoms that way didn't remove.", "ωB97M-V": 5.99, "PBE0-D3(BJ)": 6.01, "r²SCAN-D4": 6.05, "B2GP-PLYP-D3(BJ)": 5.96, "CCSD(T)": 6.04}, {"member": "Ti(NMe2)2", "ωB97M-V": 5.7, "PBE0-D3(BJ)": 5.73, "r²SCAN-D4": 5.77, "B2GP-PLYP-D3(BJ)": 5.66, "CCSD(T)": 5.75}], "agreement": {"margin": 0.05, "all methods": {"on_each_member's_sign": {"agree": 3, "disagree": 0}, "on_each_pair's_order": {"agree": 3, "disagree": 0}}, "PBE0-D3(BJ) against ωB97M-V": {"on_each_member's_sign": {"agree": 3, "disagree": 0}, "on_each_pair's_order": {"agree": 3, "disagree": 0}, "mean_difference": 0.0233, "mean_absolute_difference_as_percent_of_the_mean_size": 0.4, "mean_absolute_difference_in_changes_between_members_as_percent_of_their_mean_size": 1.6}, "r²SCAN-D4 against ωB97M-V": {"on_each_member's_sign": {"agree": 3, "disagree": 0}, "on_each_pair's_order": {"agree": 3, "disagree": 0}, "mean_difference": 0.0567, "mean_absolute_difference_as_percent_of_the_mean_size": 0.9, "mean_absolute_difference_in_changes_between_members_as_percent_of_their_mean_size": 4.8}, "B2GP-PLYP-D3(BJ) against ωB97M-V": {"on_each_member's_sign": {"agree": 3, "disagree": 0}, "on_each_pair's_order": {"agree": 3, "disagree": 0}, "mean_difference": -0.0167, "mean_absolute_difference_as_percent_of_the_mean_size": 0.5, "mean_absolute_difference_in_changes_between_members_as_percent_of_their_mean_size": 9.7}, "CCSD(T) against ωB97M-V": {"on_each_member's_sign": {"agree": 3, "disagree": 0}, "on_each_pair's_order": {"agree": 3, "disagree": 0}, "mean_difference": 0.0567, "mean_absolute_difference_as_percent_of_the_mean_size": 0.9, "mean_absolute_difference_in_changes_between_members_as_percent_of_their_mean_size": 3.2}}}, {"quantity": "the adiabatic electron affinity, in eV", "methods_and_checks": ["Single points in PySCF, in a triple-zeta basis with diffuse functions (quadruple zeta for CCSD(T)), on ωB97X-D3(BJ) structures, with a shared spin–orbit shift and, unless the value is vertical, zero-point energy. A member may never have been made. Each ion has the lowest form that any start reached. Other isomers weren't searched for, and may lie lower. The check that follows covers only the members that are marked as within it. On 36 measured adiabatic electron affinities of transition metals' compounds (mostly oxides and carbonyls, with only two halides), ωB97M-V is off by a mean of 0.20 eV (9.8%), which passes the limit of 12% that was set beforehand, as do its trends."], "members": [{"member": "Ti(NH2)2", "note": "In the reference determinant of CCSD(T), Ti(NH2)2⁻ is a mixture of spins (⟨S²⟩ is 1.18, against 0.75 for a pure doublet), which makes CCSD(T) and B2GP-PLYP-D3(BJ) less sure.", "ωB97M-V": 0.42, "PBE0-D3(BJ)": 0.32, "r²SCAN-D4": 0.27, "B2GP-PLYP-D3(BJ)": 0.3, "CCSD(T)": 0.53}, {"member": "Ti(NH2)(NMe2)", "note": "Ti(NH2)(NMe2) keeps 1 imaginary mode, of up to 124i cm⁻¹, which pushing the atoms that way didn't remove. In the reference determinant of CCSD(T), Ti(NH2)(NMe2)⁻ is a mixture of spins (⟨S²⟩ is 1.21, against 0.75 for a pure doublet), which makes CCSD(T) and B2GP-PLYP-D3(BJ) less sure.", "ωB97M-V": 0.4, "PBE0-D3(BJ)": 0.27, "r²SCAN-D4": 0.21, "B2GP-PLYP-D3(BJ)": 0.22, "CCSD(T)": 0.46}, {"member": "Ti(NMe2)2", "note": "In the reference determinant of CCSD(T), Ti(NMe2)2⁻ is a mixture of spins (⟨S²⟩ is 1.24, against 0.75 for a pure doublet), which makes CCSD(T) and B2GP-PLYP-D3(BJ) less sure.", "ωB97M-V": 0.4, "PBE0-D3(BJ)": 0.25, "r²SCAN-D4": 0.19, "B2GP-PLYP-D3(BJ)": 0.18, "CCSD(T)": 0.44}], "agreement": {"margin": 0.05, "all methods": {"on_each_member's_sign": {"agree": 3, "disagree": 0}, "on_each_pair's_order": {"agree": 0, "disagree": 0, "too_close_to_tell": 3}}, "PBE0-D3(BJ) against ωB97M-V": {"on_each_member's_sign": {"agree": 3, "disagree": 0}, "on_each_pair's_order": {"agree": 0, "disagree": 0, "too_close_to_tell": 3}, "mean_difference": -0.127, "mean_absolute_difference_as_percent_of_the_mean_size": 31.1, "mean_absolute_difference_in_changes_between_members_as_percent_of_their_mean_size": null}, "r²SCAN-D4 against ωB97M-V": {"on_each_member's_sign": {"agree": 3, "disagree": 0}, "on_each_pair's_order": {"agree": 0, "disagree": 0, "too_close_to_tell": 3}, "mean_difference": -0.183, "mean_absolute_difference_as_percent_of_the_mean_size": 45.1, "mean_absolute_difference_in_changes_between_members_as_percent_of_their_mean_size": null}, "B2GP-PLYP-D3(BJ) against ωB97M-V": {"on_each_member's_sign": {"agree": 3, "disagree": 0}, "on_each_pair's_order": {"agree": 0, "disagree": 0, "too_close_to_tell": 3}, "mean_difference": -0.173, "mean_absolute_difference_as_percent_of_the_mean_size": 42.6, "mean_absolute_difference_in_changes_between_members_as_percent_of_their_mean_size": null}, "CCSD(T) against ωB97M-V": {"on_each_member's_sign": {"agree": 3, "disagree": 0}, "on_each_pair's_order": {"agree": 0, "disagree": 0, "too_close_to_tell": 3}, "mean_difference": 0.07, "mean_absolute_difference_as_percent_of_the_mean_size": 17.2, "mean_absolute_difference_in_changes_between_members_as_percent_of_their_mean_size": null}}}, {"quantity": "the peak of the total cross section for ionisation by electrons, in Å²", "methods_and_checks": ["The binary-encounter-Bethe (BEB) model, on PySCF's Hartree–Fock orbitals with its threshold moved to DFT's ionisation energy, or on G₀W₀'s levels from ωB97X-D3(BJ). Both have core potentials beyond Ne. On 1 measured peak cross section of a transition metal's compound, BEB on Hartree–Fock's levels is off by 0.30 Å² (2.0%), but that is too few to judge."], "members": [{"member": "Ti(NH2)2", "BEB on Hartree–Fock's levels": 9.46, "BEB on G₀W₀'s levels": 10.9}, {"member": "Ti(NH2)(NMe2)", "note": "Ti(NH2)(NMe2) keeps 1 imaginary mode, of up to 124i cm⁻¹, which pushing the atoms that way didn't remove.", "BEB on Hartree–Fock's levels": 14.6, "BEB on G₀W₀'s levels": 16.8}, {"member": "Ti(NMe2)2", "BEB on Hartree–Fock's levels": 19.9, "BEB on G₀W₀'s levels": 23.0}], "agreement": {"BEB on G₀W₀'s levels against BEB on Hartree–Fock's levels": {"on_each_member's_sign": {"agree": 3, "disagree": 0}, "on_each_pair's_order": {"agree": 3, "disagree": 0}, "mean_difference": 2.25, "mean_absolute_difference_as_percent_of_the_mean_size": 15.3, "mean_absolute_difference_in_changes_between_members_as_percent_of_their_mean_size": 15.9}}}, {"quantity": "the mean static electronic polarisability, in Å³", "methods_and_checks": ["ωB97M-V without its VV10 term, in PySCF, with all electrons in x2c-TZVPPall and diffuse functions. The polarisability is the electronic part alone, from the dipole in small static fields. The check that follows covers only the members that are marked as within it. On 16 measured polarisabilities (of hydrides, halides, three metallocenes and OsO4), ωB97M-V is off by a mean of 0.31 Å³ (3.6%), which passes the limit of 6% that was set beforehand, as do its trends."], "members": [{"member": "Ti(NH2)2", "ωB97M-V": 12.3}, {"member": "Ti(NH2)(NMe2)", "note": "Ti(NH2)(NMe2) keeps 1 imaginary mode, of up to 124i cm⁻¹, which pushing the atoms that way didn't remove.", "ωB97M-V": 15.9}, {"member": "Ti(NMe2)2", "ωB97M-V": 20.0}]}]}